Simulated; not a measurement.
{"material": "ScRh on AlN(000-1)", "family": "contacts to nitride semiconductors", "design": {"semiconductor": "AlN", "face": "(000-1)", "contact": "ScRh"}, "name": "ScRh on AlN(000-1)", "semiconductor": "AlN", "semiconductor_face": "(000-1)", "contact": "ScRh", "contact_structure": "relaxed from COD 2310892", "contact_space_group": "Pm-3m", "spin": "none, so any magnetic order is left out", "terminating_element": null, "segregated_element": null, "method": "Periodic cells of alternating semiconductor and contact, each with two interfaces and its own orientation of the contact, which takes the strain. The learned potential PET-MAD chose each cell's endings and arrangement. Our DFT code then relaxed all but the semiconductor's middle in r²SCAN (PAW, 480 eV). A barrier joins r²SCAN's Fermi level to the bulk's HSE06 band edges through the electrostatic potential in that middle, with spin–orbit coupling in the valence edge. It is the named face's, and the interface energy is the mean of that face's and the opposite one's. The interface energy is against the bulk semiconductor and the strained contact, whose strain energy is the learned potential's, at the chemical potentials given, which are in the middle of any range that is left free, and against the pure element for any added atoms. That with no reservoir has each cell at the potentials that favour it least, of those that the two crystals allow. A relaxation has settled once its forces are under 0.12 eV/Å and the next step promises under 0.03 eV, or once they are under 0.35 eV/Å and two steps have gained under 0.03 eV.", "check_against_measurements": {"summary": "This method failed its comparison with measurements on such contacts. Against published electron barriers of 13 contacts on GaN and AlN, it was 1.16 eV off (root mean square), though studies of n-type and p-type layers differ by more than that among themselves. Within one study, the difference between two contacts was 1.00 eV off, which is worse than the 0.42 eV of predicting none. AlGaN₂, BN, most compounds and interface energies are unchecked. That comparison came before the search was made to favour stoichiometric faces, and a rerun of most of its cases was still worse than predicting none. The calculated gaps of GaN and AlN are 3.15 and 5.61 eV, against a measured 3.43 (Liu et al., MRS Proceedings) and 6.02 (Physical Review B 82, 075208, 2010). So these values are this method's, and aren't known to be a real contact's.", "properties": {}}, "notes": ["on this polar face the barrier is rough, as the potential's slope in the semiconductor's middle is followed in a straight line to the face", "every interface is clean and at 0 K; the search lets the outer 3 to 4 Å of each crystal mix, which for a reactive metal can take up most or all of the contact, as that may be only 11 Å thick", "the search is short and can miss the lowest arrangement, and the barriers have no image lowering or band bending", "the k-mesh is shifted to leave out the zone's centre, so states at a band's very edge aren't sampled; a negative barrier means that the Fermi level lies in the band, and its size is rough", "VASP supplied the band edges' small steps from the k-mesh to the true extrema, and the spin–orbit shift", "in choosing the cells, any more or less N than a stoichiometric face has was priced at whichever end of the semiconductor's range of chemical potentials favours it least", "the search could add or remove outer atoms, so the element that meets the contact needn't be the one that usually ends this face"], "electron_barrier_eV": 2.62, "hole_barrier_eV": 2.98, "hse06_band_gap_eV": 5.61, "interface_energy_J_per_m2": 2.16, "interface_energy_with_no_reservoir_J_per_m2": 2.5, "values_are": "means over the cells", "cells_without_a_result": 0, "barrier_standard_error_eV": 0.3, "barrier_standard_error_is": "from these cells' scatter", "chemical_potentials_against_the_elements_eV": {"Al": -1.63, "N": -1.63, "Sc": -1.09, "Rh": -1.09}, "cells": [{"contact_face": "(110)", "contact_strains_percent": [5.8, -5.2], "area_angstrom2": 58.5, "formula": "Al63N63Rh21Sc24", "electron_barrier_eV": 2.21, "hole_barrier_eV": 3.4, "interface_energy_J_per_m2": 1.96, "rough_electron_barrier_at_the_opposite_face_eV": 2.78, "k_mesh": [6, 4, 1], "largest_force_eV_per_angstrom": 0.113, "relaxation_settled": true, "thickest_mixed_layer_angstrom": 0.0, "contact_atoms": 45, "contact_atoms_over_3.6_angstrom_from_the_semiconductors": 32, "structure_from_the_learned_potential": {"lattice_angstrom": [[4.659, 2.69, 0.0], [-7.765, 8.069, 0.0], [-2.243, 3.853, 36.336]], "species": ["Sc", "Rh", "Sc", "Rh", "Sc", "Rh", "Sc", "Rh", "Sc", "Rh", "Sc", "Rh", "Sc", "Sc", "Rh", "Rh", "Al", "Al", "Al", "Al", "Al", "Al", "Al", "N", "N", "N", "N", "N", "N", "N", "Al", "Al", "Al", "Al", "Al", "Al", "Al", "N", "N", "N", "N", "N", "N", "N", "Al", "Al", "Al", "Al", "Al", "Al", "Al", "N", "N", "N", "N", "N", "N", "N", "Al", "Al", "Al", "Al", "Al", "Al", "Al", "N", "N", "N", "N", "N", "N", "N", "Al", "Al", "Al", "Al", "Al", "Al", "Al", "N", "N", "N", "N", "N", "N", "N", "Al", "Al", "Al", "Al", "Al", "Al", "Al", "N", "N", "N", "N", "N", "N", "N", "Al", "Al", "Al", "Al", "Al", "Al", "Al", "N", "N", "N", "N", "N", "N", "N", "Al", "Al", "Al", "Al", "Al", "Al", "Al", "N", "N", "N", "N", "N", "N", "N", "Al", "Al", "Al", "Al", "Al", "Al", "Al", "N", "N", "N", "N", "N", "N", "N", "Sc", "Sc", "Sc", "Sc", "Rh", "Sc", "Rh", "Sc", "Rh", "Rh", "Rh", "Sc", "Sc", "Sc", "Sc", "Sc", "Sc", "Rh", "Rh", "Rh", "Rh", "Sc", "Sc", "Sc", "Sc", "Rh", "Rh", "Rh", "Rh"], "cartesian_positions_angstrom": [[-3.111, 10.665, -15.07], [0.753, 6.602, -15.098], [-1.568, 5.24, -15.073], [-2.321, 7.999, -15.074], [-4.655, 6.654, -15.042], [-0.816, 2.543, -15.035], [1.539, 3.887, -15.006], [-5.418, 9.308, -14.99], [-0.759, 7.218, -12.88], [-3.113, 5.997, -12.902], [0.702, 1.787, -12.809], [-0.144, 4.535, -12.848], [-3.69, 8.776, -12.763], [-2.523, 3.316, -12.755], [-5.931, 7.23, -12.66], [2.874, 3.363, -12.596], [-3.108, 5.428, -10.395], [0.017, 5.337, -10.382], [4.618, 2.683, -10.326], [-4.832, 7.964, -10.256], [-1.608, 8.144, -10.226], [1.672, 2.768, -10.192], [-1.417, 2.627, -10.159], [-3.031, 3.575, -9.818], [-1.528, 6.302, -9.749], [-3.242, 8.938, -9.745], [1.483, 0.934, -9.668], [0.078, 3.6, -9.622], [-4.669, 6.225, -9.604], [3.18, 3.583, -9.514], [-3.09, 3.595, -7.817], [-1.546, 6.277, -7.804], [-3.149, 8.958, -7.765], [1.526, 0.901, -7.734], [0.026, 3.603, -7.715], [-4.659, 6.258, -7.72], [3.125, 3.582, -7.642], [0.017, 5.408, -7.206], [-3.086, 5.369, -7.203], [-1.583, 8.063, -7.205], [-4.683, 8.065, -7.18], [-1.548, 2.714, -7.176], [-3.096, 10.731, -7.144], [1.555, 2.683, -7.138], [-4.663, 8.066, -5.264], [-3.096, 5.375, -5.28], [-1.563, 8.062, -5.279], [-1.556, 2.706, -5.259], [0.006, 5.395, -5.279], [0.008, -0.014, -5.243], [1.55, 2.687, -5.24], [1.554, 0.893, -4.676], [-4.661, 6.267, -4.705], [-3.109, 8.955, -4.681], [-3.107, 3.591, -4.684], [-1.552, 6.275, -4.694], [3.11, 3.592, -4.691], [-0.001, 3.598, -4.69], [1.553, 0.897, -2.781], [-4.659, 6.276, -2.781], [-3.106, 8.966, -2.781], [-3.106, 3.586, -2.781], [-1.553, 6.276, -2.781], [3.106, 3.586, -2.781], [0.0, 3.586, -2.781], [-4.659, 8.069, -2.193], [-3.106, 5.38, -2.193], [-1.553, 8.069, -2.193], [-1.553, 2.69, -2.193], [0.0, 5.38, -2.193], [0.0, 0.0, -2.193], [1.553, 2.69, -2.193], [-4.659, 8.069, -0.294], [-3.106, 5.38, -0.294], [-1.553, 8.069, -0.294], [-1.553, 2.69, -0.294], [0.0, 5.38, -0.294], [0.0, 0.0, -0.294], [1.553, 2.69, -0.294], [1.553, 0.897, 0.294], [-4.659, 6.276, 0.294], [-3.106, 8.966, 0.294], [-3.106, 3.586, 0.294], [-1.553, 6.276, 0.294], [3.106, 3.586, 0.294], [0.0, 3.586, 0.294], [1.553, 0.897, 2.193], [-4.659, 6.276, 2.193], [-3.106, 8.966, 2.193], [-3.106, 3.586, 2.193], [-1.553, 6.276, 2.193], [3.106, 3.586, 2.193], [0.0, 3.586, 2.193], [-4.659, 8.069, 2.781], [-3.106, 5.38, 2.781], [-1.553, 8.069, 2.781], [-1.553, 2.69, 2.781], [0.0, 5.38, 2.781], [0.0, 0.0, 2.781], [1.553, 2.69, 2.781], [-4.658, 8.066, 4.672], [-3.104, 5.384, 4.673], [-1.552, 8.07, 4.678], [-1.555, 2.693, 4.667], [0.002, 5.384, 4.665], [0.002, -0.005, 4.67], [1.553, 2.687, 4.67], [1.554, 0.891, 5.278], [-4.656, 6.273, 5.294], [-3.11, 8.959, 5.289], [-3.11, 3.593, 5.288], [-1.548, 6.273, 5.292], [3.107, 3.589, 5.267], [-0.004, 3.594, 5.269], [3.109, 3.585, 7.141], [-0.004, 3.6, 7.14], [-6.216, 8.948, 7.163], [-3.107, 3.603, 7.169], [-1.534, 6.274, 7.174], [-3.126, 8.958, 7.179], [-4.654, 6.279, 7.182], [1.538, 2.695, 7.723], [-1.557, 2.702, 7.756], [-3.115, 10.755, 7.77], [-1.555, 8.062, 7.779], [-3.084, 5.394, 7.815], [-4.674, 8.054, 7.818], [0.022, 5.376, 7.823], [1.544, 2.706, 9.571], [-1.561, 2.647, 9.613], [-1.597, 8.089, 9.638], [4.637, 2.702, 9.662], [-3.038, 5.45, 9.693], [0.073, 5.34, 9.713], [-4.712, 8.04, 9.729], [3.058, 3.581, 10.195], [-3.135, 8.953, 10.271], [1.521, 0.942, 10.291], [-4.669, 6.206, 10.357], [-0.033, 3.542, 10.379], [-1.446, 6.29, 10.405], [-3.079, 3.661, 10.409], [-0.155, 7.345, 11.841], [-1.596, 3.882, 12.033], [0.94, 1.959, 12.112], [-3.465, 9.299, 12.308], [3.252, 3.664, 12.376], [1.565, 4.453, 14.321], [-3.773, 4.425, 14.365], [-4.624, 7.069, 14.402], [-0.705, 3.052, 14.446], [2.458, 1.707, 14.468], [-2.237, 8.427, 14.474], [-1.509, 5.822, 14.512], [0.097, 0.405, 14.642], [-0.683, 7.775, 16.749], [-2.266, 3.721, 16.712], [-3.802, 9.094, 16.763], [0.878, 2.447, 16.743], [-3.033, 6.423, 16.722], [0.054, 5.096, 16.701], [-6.085, 7.749, 16.753], [3.178, 3.766, 16.758], [-1.477, 5.759, 19.01], [1.636, 4.424, 19.014], [-4.572, 7.072, 19.028], [0.082, 0.396, 19.003], [-3.803, 4.391, 19.006], [-0.7, 3.102, 19.004], [-2.247, 8.434, 19.0], [2.41, 1.729, 19.002]]}, "structure_relaxed_in_r2scan": {"lattice_angstrom": [[4.659, 2.69, 0.0], [-7.765, 8.069, 0.0], [-2.224, 3.872, 36.348]], "species": ["Sc", "Rh", "Sc", "Rh", "Sc", "Rh", "Sc", "Rh", "Sc", "Rh", "Sc", "Rh", "Sc", "Sc", "Rh", "Rh", "Al", "Al", "Al", "Al", "Al", "Al", "Al", "N", "N", "N", "N", "N", "N", "N", "Al", "Al", "Al", "Al", "Al", "Al", "Al", "N", "N", "N", "N", "N", "N", "N", "Al", "Al", "Al", "Al", "Al", "Al", "Al", "N", "N", "N", "N", "N", "N", "N", "Al", "Al", "Al", "Al", "Al", "Al", "Al", "N", "N", "N", "N", "N", "N", "N", "Al", "Al", "Al", "Al", "Al", "Al", "Al", "N", "N", "N", "N", "N", "N", "N", "Al", "Al", "Al", "Al", "Al", "Al", "Al", "N", "N", "N", "N", "N", "N", "N", "Al", "Al", "Al", "Al", "Al", "Al", "Al", "N", "N", "N", "N", "N", "N", "N", "Al", "Al", "Al", "Al", "Al", "Al", "Al", "N", "N", "N", "N", "N", "N", "N", "Al", "Al", "Al", "Al", "Al", "Al", "Al", "N", "N", "N", "N", "N", "N", "N", "Sc", "Sc", "Sc", "Sc", "Rh", "Sc", "Rh", "Sc", "Rh", "Rh", "Rh", "Sc", "Sc", "Sc", "Sc", "Sc", "Sc", "Rh", "Rh", "Rh", "Rh", "Sc", "Sc", "Sc", "Sc", "Rh", "Rh", "Rh", "Rh"], "cartesian_positions_angstrom": [[-3.102, 10.646, -15.083], [0.748, 6.571, -15.133], [-1.575, 5.208, -15.101], [-2.32, 7.97, -15.101], [-4.658, 6.634, -15.068], [-0.812, 2.521, -15.059], [1.534, 3.868, -15.042], [-5.413, 9.291, -15.013], [-0.764, 7.193, -12.898], [-3.117, 5.955, -12.927], [0.738, 1.784, -12.822], [-0.139, 4.512, -12.865], [-3.697, 8.735, -12.782], [-2.527, 3.281, -12.775], [-5.933, 7.203, -12.681], [2.945, 3.324, -12.65], [-3.106, 5.436, -10.412], [0.019, 5.327, -10.392], [4.594, 2.688, -10.336], [-4.831, 7.968, -10.272], [-1.601, 8.148, -10.263], [1.677, 2.758, -10.216], [-1.424, 2.618, -10.176], [-3.037, 3.58, -9.806], [-1.52, 6.306, -9.748], [-3.224, 8.942, -9.737], [1.479, 0.92, -9.662], [0.074, 3.586, -9.621], [-4.67, 6.233, -9.607], [3.161, 3.585, -9.497], [-3.086, 3.596, -7.84], [-1.542, 6.283, -7.827], [-3.148, 8.962, -7.789], [1.522, 0.901, -7.753], [0.023, 3.6, -7.737], [-4.66, 6.261, -7.745], [3.12, 3.584, -7.656], [0.019, 5.408, -7.2], [-3.085, 5.374, -7.2], [-1.583, 8.067, -7.196], [-4.682, 8.067, -7.175], [-1.549, 2.715, -7.161], [-3.099, 10.732, -7.134], [1.55, 2.684, -7.127], [-4.664, 8.068, -5.274], [-3.097, 5.376, -5.292], [-1.564, 8.064, -5.288], [-1.556, 2.708, -5.264], [0.005, 5.397, -5.289], [0.007, -0.013, -5.249], [1.549, 2.688, -5.244], [1.554, 0.894, -4.667], [-4.661, 6.269, -4.696], [-3.11, 8.956, -4.673], [-3.108, 3.593, -4.677], [-1.553, 6.277, -4.686], [3.11, 3.594, -4.681], [0.0, 3.602, -4.68], [1.553, 0.897, -2.781], [-4.659, 6.276, -2.781], [-3.106, 8.966, -2.781], [-3.106, 3.586, -2.781], [-1.553, 6.276, -2.781], [3.106, 3.586, -2.781], [0.0, 3.586, -2.781], [-4.659, 8.069, -2.193], [-3.106, 5.38, -2.193], [-1.553, 8.069, -2.193], [-1.553, 2.69, -2.193], [0.0, 5.38, -2.193], [0.0, 0.0, -2.193], [1.553, 2.69, -2.193], [-4.659, 8.069, -0.294], [-3.106, 5.38, -0.294], [-1.553, 8.069, -0.294], [-1.553, 2.69, -0.294], [0.0, 5.38, -0.294], [0.0, 0.0, -0.294], [1.553, 2.69, -0.294], [1.553, 0.897, 0.294], [-4.659, 6.276, 0.294], [-3.106, 8.966, 0.294], [-3.106, 3.586, 0.294], [-1.553, 6.276, 0.294], [3.106, 3.586, 0.294], [0.0, 3.586, 0.294], [1.553, 0.897, 2.193], [-4.659, 6.276, 2.193], [-3.106, 8.966, 2.193], [-3.106, 3.586, 2.193], [-1.553, 6.276, 2.193], [3.106, 3.586, 2.193], [0.0, 3.586, 2.193], [-4.659, 8.069, 2.781], [-3.106, 5.38, 2.781], [-1.553, 8.069, 2.781], [-1.553, 2.69, 2.781], [0.0, 5.38, 2.781], [0.0, 0.0, 2.781], [1.553, 2.69, 2.781], [-4.659, 8.063, 4.678], [-3.105, 5.383, 4.682], [-1.553, 8.068, 4.688], [-1.558, 2.695, 4.677], [0.0, 5.386, 4.673], [-0.001, -0.005, 4.678], [1.551, 2.689, 4.678], [1.555, 0.891, 5.262], [-4.656, 6.272, 5.288], [-3.111, 8.959, 5.277], [-3.112, 3.594, 5.283], [-1.549, 6.272, 5.287], [3.106, 3.591, 5.258], [-0.005, 3.597, 5.257], [3.108, 3.588, 7.15], [-0.006, 3.604, 7.146], [-6.216, 8.948, 7.16], [-3.109, 3.604, 7.184], [-1.536, 6.269, 7.189], [-3.127, 8.953, 7.182], [-4.655, 6.276, 7.195], [1.536, 2.692, 7.691], [-1.554, 2.704, 7.732], [-3.113, 10.752, 7.732], [-1.558, 8.061, 7.76], [-3.088, 5.394, 7.806], [-4.678, 8.056, 7.794], [0.022, 5.377, 7.812], [1.542, 2.704, 9.556], [-1.546, 2.653, 9.611], [-1.6, 8.083, 9.637], [4.632, 2.697, 9.639], [-3.047, 5.444, 9.717], [0.066, 5.35, 9.74], [-4.725, 8.039, 9.729], [3.064, 3.576, 10.124], [-3.146, 8.96, 10.234], [1.501, 0.94, 10.244], [-4.68, 6.216, 10.316], [-0.019, 3.536, 10.332], [-1.455, 6.296, 10.376], [-3.059, 3.643, 10.357], [-0.25, 7.426, 11.908], [-1.67, 3.842, 12.06], [0.929, 1.96, 12.092], [-3.476, 9.29, 12.286], [3.246, 3.669, 12.315], [1.579, 4.431, 14.316], [-3.725, 4.404, 14.33], [-4.588, 7.086, 14.395], [-0.68, 3.038, 14.436], [2.456, 1.698, 14.453], [-2.192, 8.422, 14.409], [-1.476, 5.81, 14.503], [0.098, 0.396, 14.632], [-0.664, 7.773, 16.725], [-2.246, 3.719, 16.694], [-3.783, 9.084, 16.749], [0.892, 2.441, 16.737], [-3.012, 6.42, 16.711], [0.078, 5.088, 16.695], [-6.08, 7.749, 16.741], [3.192, 3.756, 16.758], [-1.46, 5.753, 18.995], [1.65, 4.43, 19.006], [-4.562, 7.067, 19.011], [0.095, 0.39, 18.992], [-3.788, 4.395, 18.997], [-0.681, 3.094, 18.996], [-2.234, 8.425, 18.987], [2.424, 1.724, 18.99]]}}, {"contact_face": "(111)", "contact_strains_percent": [2.6, 2.6], "area_angstrom2": 75.2, "formula": "Al81N81Rh27Sc28", "electron_barrier_eV": 3.22, "hole_barrier_eV": 2.39, "interface_energy_J_per_m2": 2.34, "rough_electron_barrier_at_the_opposite_face_eV": 2.31, "k_mesh": [4, 4, 1], "largest_force_eV_per_angstrom": 0.119, "relaxation_settled": true, "thickest_mixed_layer_angstrom": 0.0, "contact_atoms": 55, "contact_atoms_over_3.6_angstrom_from_the_semiconductors": 39, "structure_from_the_learned_potential": {"lattice_angstrom": [[9.318, 0.0, 0.0], [4.659, 8.069, 0.0], [-5.726, -2.967, 35.819]], "species": ["Sc", "Sc", "Sc", "Sc", "Rh", "Rh", "Rh", "Rh", "Sc", "Sc", "Sc", "Sc", "Rh", "Rh", "Rh", "Al", "Al", "Al", "Al", "Al", "Al", "Al", "Al", "Al", "N", "N", "N", "N", "N", "N", "N", "N", "N", "Al", "Al", "Al", "Al", "Al", "Al", "Al", "Al", "Al", "N", "N", "N", "N", "N", "N", "N", "N", "N", "Al", "Al", "Al", "Al", "Al", "Al", "Al", "Al", "Al", "N", "N", "N", "N", "N", "N", "N", "N", "N", "Al", "Al", "Al", "Al", "Al", "Al", "Al", "Al", "Al", "N", "N", "N", "N", "N", "N", "N", "N", "N", "Al", "Al", "Al", "Al", "Al", "Al", "Al", "Al", "Al", "N", "N", "N", "N", "N", "N", "N", "N", "N", "Al", "Al", "Al", "Al", "Al", "Al", "Al", "Al", "Al", "N", "N", "N", "N", "N", "N", "N", "N", "N", "Al", "Al", "Al", "Al", "Al", "Al", "Al", "Al", "Al", "N", "N", "N", "N", "N", "N", "N", "N", "N", "Al", "Al", "Al", "Al", "Al", "Al", "Al", "Al", "Al", "N", "N", "N", "N", "N", "N", "N", "N", "N", "Al", "Al", "Al", "Al", "Al", "Al", "Al", "Al", "Al", "N", "N", "N", "N", "N", "N", "N", "N", "N", "Sc", "Sc", "Sc", "Sc", "Rh", "Rh", "Rh", "Rh", "Sc", "Sc", "Sc", "Sc", "Rh", "Rh", "Rh", "Rh", "Sc", "Sc", "Sc", "Sc", "Rh", "Rh", "Rh", "Rh", "Sc", "Sc", "Sc", "Sc", "Rh", "Rh", "Rh", "Rh", "Sc", "Sc", "Sc", "Sc", "Rh", "Rh", "Rh", "Rh"], "cartesian_positions_angstrom": [[4.185, 6.518, -14.79], [8.845, 6.532, -14.744], [6.502, 2.467, -14.736], [1.806, 2.51, -14.568], [4.099, 1.187, -13.811], [8.867, 1.169, -13.768], [6.531, 5.163, -13.76], [11.153, 5.127, -13.754], [11.247, 7.809, -13.043], [6.488, 7.867, -12.953], [4.177, 3.855, -12.942], [8.739, 3.892, -12.859], [8.872, 6.743, -12.278], [4.286, 6.479, -12.289], [6.348, 2.323, -12.262], [1.574, 2.678, -10.351], [6.183, 5.399, -10.343], [13.915, 8.031, -10.315], [12.426, 5.45, -10.308], [7.852, 8.013, -10.238], [4.752, 2.644, -10.227], [9.322, 5.446, -10.228], [7.707, 2.654, -10.223], [6.165, 0.036, -10.156], [1.563, 0.871, -9.833], [3.133, 3.588, -9.826], [9.324, 3.582, -9.817], [10.885, 6.284, -9.62], [7.771, 0.883, -9.613], [6.217, 3.647, -9.61], [7.72, 6.244, -9.613], [4.668, 6.271, -9.609], [4.636, 0.908, -9.553], [1.552, 0.883, -7.805], [3.117, 3.593, -7.803], [9.319, 3.586, -7.79], [10.879, 6.274, -7.714], [6.212, 3.612, -7.711], [7.744, 6.264, -7.713], [4.666, 6.273, -7.716], [7.772, 0.891, -7.71], [4.65, 0.901, -7.671], [1.559, 2.685, -7.259], [9.317, 5.364, -7.193], [7.778, 2.699, -7.192], [3.108, 5.363, -7.18], [0.016, 0.006, -7.178], [4.65, 2.708, -7.175], [7.744, 8.068, -7.175], [10.874, 8.068, -7.15], [6.206, 5.384, -7.128], [0.008, 0.003, -5.262], [10.874, 2.688, -5.294], [12.425, 5.372, -5.263], [7.755, 8.07, -5.259], [4.654, 2.698, -5.258], [6.211, 5.381, -5.237], [10.874, 8.068, -5.244], [7.772, 2.693, -5.266], [9.319, 5.373, -5.267], [7.769, 0.899, -4.693], [9.326, 3.582, -4.7], [10.87, 6.27, -4.693], [1.553, 0.904, -4.692], [3.098, 3.582, -4.693], [4.653, 6.279, -4.686], [4.655, 0.898, -4.697], [6.214, 3.581, -4.688], [7.77, 6.276, -4.688], [7.765, 0.897, -2.781], [9.318, 3.586, -2.781], [10.871, 6.276, -2.781], [1.553, 0.897, -2.781], [3.106, 3.586, -2.781], [4.659, 6.276, -2.781], [4.659, 0.897, -2.781], [6.212, 3.586, -2.781], [7.765, 6.276, -2.781], [0.0, 0.0, -2.193], [10.871, 2.69, -2.193], [12.424, 5.38, -2.193], [7.765, 8.069, -2.193], [4.659, 2.69, -2.193], [6.212, 5.38, -2.193], [10.871, 8.069, -2.193], [7.765, 2.69, -2.193], [9.318, 5.38, -2.193], [0.0, 0.0, -0.294], [10.871, 2.69, -0.294], [12.424, 5.38, -0.294], [7.765, 8.069, -0.294], [4.659, 2.69, -0.294], [6.212, 5.38, -0.294], [10.871, 8.069, -0.294], [7.765, 2.69, -0.294], [9.318, 5.38, -0.294], [7.765, 0.897, 0.294], [9.318, 3.586, 0.294], [10.871, 6.276, 0.294], [1.553, 0.897, 0.294], [3.106, 3.586, 0.294], [4.659, 6.276, 0.294], [4.659, 0.897, 0.294], [6.212, 3.586, 0.294], [7.765, 6.276, 0.294], [7.765, 0.897, 2.193], [9.318, 3.586, 2.193], [10.871, 6.276, 2.193], [1.553, 0.897, 2.193], [3.106, 3.586, 2.193], [4.659, 6.276, 2.193], [4.659, 0.897, 2.193], [6.212, 3.586, 2.193], [7.765, 6.276, 2.193], [0.0, 0.0, 2.781], [10.871, 2.69, 2.781], [12.424, 5.38, 2.781], [7.765, 8.069, 2.781], [4.659, 2.69, 2.781], [6.212, 5.38, 2.781], [10.871, 8.069, 2.781], [7.765, 2.69, 2.781], [9.318, 5.38, 2.781], [-0.007, 0.005, 4.683], [10.871, 2.69, 4.674], [12.425, 5.38, 4.674], [7.766, 8.077, 4.676], [4.66, 2.69, 4.674], [6.206, 5.375, 4.675], [10.88, 8.074, 4.683], [7.766, 2.681, 4.684], [9.325, 5.375, 4.675], [7.765, 0.897, 5.321], [9.319, 3.576, 5.277], [10.879, 6.28, 5.274], [1.545, 0.903, 5.274], [3.106, 3.586, 5.285], [4.651, 6.28, 5.274], [4.667, 0.903, 5.273], [6.211, 3.576, 5.277], [7.765, 6.275, 5.228], [7.765, 6.274, 7.094], [1.539, 0.906, 7.164], [4.674, 0.907, 7.164], [10.884, 6.284, 7.165], [4.646, 6.285, 7.165], [6.212, 3.57, 7.17], [9.318, 3.57, 7.17], [3.106, 3.587, 7.18], [7.765, 0.898, 7.25], [3.106, 0.0, 7.667], [6.211, 5.379, 7.678], [9.319, 5.379, 7.678], [10.853, 8.059, 7.817], [4.677, 8.06, 7.818], [7.765, 2.709, 7.825], [3.106, 5.373, 7.805], [1.562, 2.694, 7.81], [4.651, 2.694, 7.81], [7.765, 7.99, 9.51], [6.282, 5.419, 9.526], [9.25, 5.419, 9.525], [12.425, 5.395, 9.703], [1.552, 2.683, 9.714], [4.663, 2.683, 9.714], [10.815, 8.037, 9.745], [4.717, 8.037, 9.747], [7.766, 2.748, 9.759], [7.765, 6.28, 10.14], [7.765, 0.89, 10.23], [4.57, 0.887, 10.296], [1.643, 0.887, 10.298], [6.172, 3.662, 10.304], [9.359, 3.662, 10.305], [10.825, 6.204, 10.302], [4.706, 6.204, 10.303], [3.107, 3.599, 10.494], [10.367, 4.772, 11.839], [5.163, 4.77, 11.84], [3.109, 1.129, 11.855], [7.76, 0.842, 12.269], [3.102, 3.54, 12.995], [5.336, 7.626, 13.163], [7.758, 3.424, 13.144], [10.18, 7.626, 13.175], [7.768, 6.237, 13.725], [10.097, 2.209, 13.947], [5.427, 2.211, 13.953], [12.422, 6.23, 13.975], [10.096, 4.892, 14.697], [5.427, 4.892, 14.693], [3.104, 0.869, 14.706], [7.76, 0.861, 14.91], [10.07, 7.575, 15.691], [7.767, 3.575, 15.664], [5.46, 7.578, 15.676], [3.103, 3.545, 15.713], [12.419, 6.235, 16.627], [10.103, 2.21, 16.616], [7.764, 6.244, 16.526], [5.424, 2.21, 16.623], [3.109, 0.853, 17.486], [5.442, 4.901, 17.462], [7.764, 0.863, 17.52], [10.087, 4.903, 17.474], [10.076, 7.591, 18.458], [7.775, 3.558, 18.369], [5.444, 7.591, 18.397], [3.099, 3.55, 18.395], [10.112, 2.202, 19.335], [12.399, 6.255, 19.354], [5.427, 2.19, 19.349], [7.78, 6.258, 19.33], [3.11, 0.86, 20.258], [5.446, 4.894, 20.135], [7.746, 0.861, 20.229], [10.087, 4.918, 20.206]]}, "structure_relaxed_in_r2scan": {"lattice_angstrom": [[9.318, 0.0, 0.0], [4.659, 8.069, 0.0], [-5.726, -3.007, 35.892]], "species": ["Sc", "Sc", "Sc", "Sc", "Rh", "Rh", "Rh", "Rh", "Sc", "Sc", "Sc", "Sc", "Rh", "Rh", "Rh", "Al", "Al", "Al", "Al", "Al", "Al", "Al", "Al", "Al", "N", "N", "N", "N", "N", "N", "N", "N", "N", "Al", "Al", "Al", "Al", "Al", "Al", "Al", "Al", "Al", "N", "N", "N", "N", "N", "N", "N", "N", "N", "Al", "Al", "Al", "Al", "Al", "Al", "Al", "Al", "Al", "N", "N", "N", "N", "N", "N", "N", "N", "N", "Al", "Al", "Al", "Al", "Al", "Al", "Al", "Al", "Al", "N", "N", "N", "N", "N", "N", "N", "N", "N", "Al", "Al", "Al", "Al", "Al", "Al", "Al", "Al", "Al", "N", "N", "N", "N", "N", "N", "N", "N", "N", "Al", "Al", "Al", "Al", "Al", "Al", "Al", "Al", "Al", "N", "N", "N", "N", "N", "N", "N", "N", "N", "Al", "Al", "Al", "Al", "Al", "Al", "Al", "Al", "Al", "N", "N", "N", "N", "N", "N", "N", "N", "N", "Al", "Al", "Al", "Al", "Al", "Al", "Al", "Al", "Al", "N", "N", "N", "N", "N", "N", "N", "N", "N", "Al", "Al", "Al", "Al", "Al", "Al", "Al", "Al", "Al", "N", "N", "N", "N", "N", "N", "N", "N", "N", "Sc", "Sc", "Sc", "Sc", "Rh", "Rh", "Rh", "Rh", "Sc", "Sc", "Sc", "Sc", "Rh", "Rh", "Rh", "Rh", "Sc", "Sc", "Sc", "Sc", "Rh", "Rh", "Rh", "Rh", "Sc", "Sc", "Sc", "Sc", "Rh", "Rh", "Rh", "Rh", "Sc", "Sc", "Sc", "Sc", "Rh", "Rh", "Rh", "Rh"], "cartesian_positions_angstrom": [[4.179, 6.534, -14.796], [8.802, 6.552, -14.77], [6.471, 2.513, -14.771], [1.772, 2.536, -14.61], [4.053, 1.212, -13.835], [8.83, 1.206, -13.79], [6.497, 5.186, -13.726], [11.107, 5.143, -13.766], [11.212, 7.836, -13.09], [6.464, 7.91, -12.956], [4.123, 3.852, -12.936], [8.707, 3.9, -12.862], [8.867, 6.772, -12.303], [4.23, 6.509, -12.302], [6.312, 2.326, -12.299], [1.572, 2.68, -10.313], [6.18, 5.396, -10.354], [13.9, 8.03, -10.329], [12.421, 5.461, -10.324], [7.86, 8.009, -10.257], [4.762, 2.638, -10.252], [9.319, 5.462, -10.252], [7.683, 2.642, -10.248], [6.162, 0.035, -10.24], [1.562, 0.87, -9.821], [3.133, 3.59, -9.815], [9.314, 3.584, -9.818], [10.882, 6.286, -9.618], [7.764, 0.881, -9.611], [6.215, 3.645, -9.595], [7.718, 6.246, -9.605], [4.67, 6.271, -9.606], [4.64, 0.906, -9.558], [1.552, 0.878, -7.826], [3.122, 3.596, -7.824], [9.309, 3.59, -7.817], [10.877, 6.281, -7.736], [6.21, 3.611, -7.721], [7.743, 6.265, -7.727], [4.665, 6.273, -7.733], [7.765, 0.888, -7.732], [4.655, 0.898, -7.694], [1.556, 2.688, -7.265], [9.316, 5.366, -7.188], [7.775, 2.697, -7.184], [3.107, 5.365, -7.177], [0.014, 0.007, -7.175], [4.648, 2.706, -7.169], [7.745, 8.069, -7.171], [10.872, 8.068, -7.138], [6.204, 5.385, -7.122], [0.006, 0.004, -5.272], [10.872, 2.689, -5.311], [12.423, 5.373, -5.273], [7.755, 8.072, -5.268], [4.652, 2.696, -5.267], [6.209, 5.382, -5.244], [10.872, 8.068, -5.25], [7.771, 2.693, -5.274], [9.318, 5.372, -5.276], [7.769, 0.9, -4.683], [9.326, 3.581, -4.692], [10.869, 6.27, -4.683], [1.551, 0.906, -4.687], [3.097, 3.583, -4.687], [4.652, 6.28, -4.677], [4.654, 0.898, -4.684], [6.213, 3.582, -4.68], [7.77, 6.278, -4.68], [7.765, 0.897, -2.781], [9.318, 3.586, -2.781], [10.871, 6.276, -2.781], [1.553, 0.897, -2.781], [3.106, 3.586, -2.781], [4.659, 6.276, -2.781], [4.659, 0.897, -2.781], [6.212, 3.586, -2.781], [7.765, 6.276, -2.781], [0.0, 0.0, -2.193], [10.871, 2.69, -2.193], [12.424, 5.38, -2.193], [7.765, 8.069, -2.193], [4.659, 2.69, -2.193], [6.212, 5.38, -2.193], [10.871, 8.069, -2.193], [7.765, 2.69, -2.193], [9.318, 5.38, -2.193], [0.0, 0.0, -0.294], [10.871, 2.69, -0.294], [12.424, 5.38, -0.294], [7.765, 8.069, -0.294], [4.659, 2.69, -0.294], [6.212, 5.38, -0.294], [10.871, 8.069, -0.294], [7.765, 2.69, -0.294], [9.318, 5.38, -0.294], [7.765, 0.897, 0.294], [9.318, 3.586, 0.294], [10.871, 6.276, 0.294], [1.553, 0.897, 0.294], [3.106, 3.586, 0.294], [4.659, 6.276, 0.294], [4.659, 0.897, 0.294], [6.212, 3.586, 0.294], [7.765, 6.276, 0.294], [7.765, 0.897, 2.193], [9.318, 3.586, 2.193], [10.871, 6.276, 2.193], [1.553, 0.897, 2.193], [3.106, 3.586, 2.193], [4.659, 6.276, 2.193], [4.659, 0.897, 2.193], [6.212, 3.586, 2.193], [7.765, 6.276, 2.193], [0.0, 0.0, 2.781], [10.871, 2.69, 2.781], [12.424, 5.38, 2.781], [7.765, 8.069, 2.781], [4.659, 2.69, 2.781], [6.212, 5.38, 2.781], [10.871, 8.069, 2.781], [7.765, 2.69, 2.781], [9.318, 5.38, 2.781], [-0.009, 0.005, 4.688], [10.87, 2.69, 4.68], [12.424, 5.381, 4.681], [7.765, 8.076, 4.684], [4.66, 2.69, 4.681], [6.207, 5.376, 4.684], [10.88, 8.074, 4.689], [7.765, 2.681, 4.689], [9.323, 5.376, 4.684], [7.765, 0.898, 5.314], [9.317, 3.577, 5.267], [10.878, 6.281, 5.264], [1.544, 0.901, 5.264], [3.106, 3.587, 5.272], [4.652, 6.281, 5.264], [4.668, 0.901, 5.263], [6.213, 3.577, 5.267], [7.765, 6.276, 5.225], [7.765, 6.275, 7.109], [1.539, 0.901, 7.167], [4.673, 0.901, 7.166], [10.879, 6.287, 7.167], [4.652, 6.288, 7.167], [6.217, 3.573, 7.171], [9.314, 3.573, 7.172], [3.106, 3.587, 7.172], [7.765, 0.897, 7.257], [3.106, 0.002, 7.657], [6.21, 5.378, 7.665], [9.32, 5.378, 7.666], [10.855, 8.061, 7.81], [4.674, 8.062, 7.811], [7.765, 2.707, 7.817], [3.107, 5.377, 7.761], [1.558, 2.692, 7.77], [4.654, 2.692, 7.767], [7.764, 7.997, 9.518], [6.276, 5.416, 9.53], [9.254, 5.416, 9.532], [12.424, 5.394, 9.662], [1.551, 2.683, 9.675], [4.661, 2.684, 9.672], [10.813, 8.037, 9.759], [4.717, 8.037, 9.761], [7.765, 2.751, 9.772], [7.765, 6.28, 10.096], [7.765, 0.892, 10.246], [4.569, 0.9, 10.265], [1.644, 0.9, 10.27], [6.16, 3.658, 10.272], [9.37, 3.658, 10.277], [10.834, 6.198, 10.269], [4.697, 6.197, 10.27], [3.107, 3.599, 10.405], [10.453, 4.729, 11.819], [5.08, 4.724, 11.817], [3.111, 1.226, 11.84], [7.76, 0.849, 12.301], [3.11, 3.546, 13.198], [5.322, 7.655, 13.233], [7.774, 3.398, 13.229], [10.221, 7.649, 13.244], [7.77, 6.242, 13.749], [10.099, 2.212, 14.029], [5.436, 2.214, 14.029], [12.428, 6.236, 14.047], [10.08, 4.907, 14.739], [5.458, 4.908, 14.729], [3.11, 0.844, 14.743], [7.765, 0.862, 14.97], [10.058, 7.569, 15.739], [7.764, 3.587, 15.726], [5.47, 7.571, 15.727], [3.102, 3.543, 15.787], [12.418, 6.24, 16.696], [10.098, 2.205, 16.691], [7.762, 6.241, 16.594], [5.429, 2.206, 16.695], [3.104, 0.844, 17.542], [5.434, 4.898, 17.518], [7.752, 0.858, 17.573], [10.074, 4.901, 17.53], [10.061, 7.582, 18.505], [7.76, 3.551, 18.434], [5.432, 7.583, 18.45], [3.089, 3.542, 18.454], [10.091, 2.196, 19.384], [12.377, 6.25, 19.401], [5.416, 2.181, 19.408], [7.76, 6.245, 19.382], [3.074, 0.853, 20.309], [5.422, 4.88, 20.174], [7.723, 0.846, 20.292], [10.066, 4.9, 20.265]]}}, {"contact_face": "(111)", "contact_strains_percent": [4.5, 4.5], "area_angstrom2": 58.5, "formula": "Al63N63Rh19Sc22", "electron_barrier_eV": 2.44, "hole_barrier_eV": 3.17, "interface_energy_J_per_m2": 2.18, "rough_electron_barrier_at_the_opposite_face_eV": 2.06, "k_mesh": [4, 4, 1], "largest_force_eV_per_angstrom": 0.112, "relaxation_settled": true, "thickest_mixed_layer_angstrom": 0.0, "contact_atoms": 41, "contact_atoms_over_3.6_angstrom_from_the_semiconductors": 28, "structure_from_the_learned_potential": {"lattice_angstrom": [[6.212, 5.38, 0.0], [-7.765, 2.69, 0.0], [-1.221, 3.022, 35.515]], "species": ["Sc", "Sc", "Sc", "Rh", "Rh", "Rh", "Sc", "Sc", "Sc", "Rh", "Al", "Al", "Al", "Al", "Al", "Al", "Al", "N", "N", "N", "N", "N", "N", "N", "Al", "Al", "Al", "Al", "Al", "Al", "Al", "N", "N", "N", "N", "N", "N", "N", "Al", "Al", "Al", "Al", "Al", "Al", "Al", "N", "N", "N", "N", "N", "N", "N", "Al", "Al", "Al", "Al", "Al", "Al", "Al", "N", "N", "N", "N", "N", "N", "N", "Al", "Al", "Al", "Al", "Al", "Al", "Al", "N", "N", "N", "N", "N", "N", "N", "Al", "Al", "Al", "Al", "Al", "Al", "Al", "N", "N", "N", "N", "N", "N", "N", "Al", "Al", "Al", "Al", "Al", "Al", "Al", "N", "N", "N", "N", "N", "N", "N", "Al", "Al", "Al", "Al", "Al", "Al", "Al", "N", "N", "N", "N", "N", "N", "N", "Al", "Al", "Al", "Al", "Al", "Al", "Al", "N", "N", "N", "N", "N", "N", "N", "Sc", "Sc", "Sc", "Sc", "Rh", "Rh", "Rh", "Sc", "Sc", "Sc", "Rh", "Rh", "Rh", "Sc", "Sc", "Sc", "Rh", "Rh", "Rh", "Sc", "Sc", "Sc", "Rh", "Rh", "Rh", "Sc", "Sc", "Sc", "Rh", "Rh", "Rh"], "cartesian_positions_angstrom": [[-1.549, 0.902, -14.322], [-4.652, 4.481, -14.131], [0.013, 5.384, -14.006], [-2.534, 6.183, -13.108], [0.578, 2.78, -13.122], [-4.24, 1.803, -13.126], [2.76, 4.43, -12.573], [-2.195, 3.472, -12.568], [-6.758, 2.865, -12.565], [-1.552, 0.898, -11.831], [-4.57, 2.615, -10.48], [1.451, 2.655, -10.479], [-3.082, 5.489, -10.474], [0.002, 5.379, -10.266], [-1.494, 2.636, -9.978], [3.126, 5.454, -9.978], [6.14, 5.358, -9.979], [-3.077, 3.64, -9.81], [-6.176, 3.537, -9.812], [3.048, 3.582, -9.808], [-1.547, 6.238, -9.623], [1.52, 6.292, -9.623], [0.033, 3.608, -9.623], [-1.552, 0.896, -9.361], [-3.12, 3.62, -7.809], [-6.175, 3.582, -7.808], [3.084, 3.557, -7.807], [1.524, 6.294, -7.712], [-1.552, 6.241, -7.712], [0.031, 3.604, -7.712], [-1.552, 0.896, -7.517], [-4.639, 2.71, -7.2], [1.562, 2.662, -7.199], [-3.133, 5.386, -7.2], [-7.713, 2.673, -7.176], [-1.564, 2.741, -7.176], [3.067, 5.343, -7.176], [0.001, 5.379, -7.141], [-4.65, 2.7, -5.271], [-3.118, 5.381, -5.271], [-1.558, 2.72, -5.251], [0.001, 5.379, -5.241], [0.031, -0.01, -5.251], [1.559, 2.677, -5.27], [3.084, 5.359, -5.251], [-6.201, 3.584, -4.686], [3.1, 3.578, -4.686], [-3.109, 3.595, -4.686], [-1.561, 6.27, -4.692], [-1.553, 0.896, -4.738], [0.009, 3.582, -4.692], [1.552, 6.285, -4.691], [-6.212, 3.586, -2.781], [3.106, 3.586, -2.781], [-3.106, 3.586, -2.781], [-1.553, 6.276, -2.781], [-1.553, 0.897, -2.781], [0.0, 3.586, -2.781], [1.553, 6.276, -2.781], [-4.659, 2.69, -2.193], [-3.106, 5.38, -2.193], [-1.553, 2.69, -2.193], [0.0, 5.38, -2.193], [0.0, 0.0, -2.193], [1.553, 2.69, -2.193], [3.106, 5.38, -2.193], [-4.659, 2.69, -0.294], [-3.106, 5.38, -0.294], [-1.553, 2.69, -0.294], [0.0, 5.38, -0.294], [0.0, 0.0, -0.294], [1.553, 2.69, -0.294], [3.106, 5.38, -0.294], [-6.212, 3.586, 0.294], [3.106, 3.586, 0.294], [-3.106, 3.586, 0.294], [-1.553, 6.276, 0.294], [-1.553, 0.897, 0.294], [0.0, 3.586, 0.294], [1.553, 6.276, 0.294], [-6.212, 3.586, 2.193], [3.106, 3.586, 2.193], [-3.106, 3.586, 2.193], [-1.553, 6.276, 2.193], [-1.553, 0.897, 2.193], [0.0, 3.586, 2.193], [1.553, 6.276, 2.193], [-4.659, 2.69, 2.781], [-3.106, 5.38, 2.781], [-1.553, 2.69, 2.781], [0.0, 5.38, 2.781], [0.0, 0.0, 2.781], [1.553, 2.69, 2.781], [3.106, 5.38, 2.781], [-4.661, 2.692, 4.676], [-3.101, 5.382, 4.671], [-1.545, 2.692, 4.673], [-0.002, 5.378, 4.668], [-0.002, -0.002, 4.67], [1.557, 2.693, 4.672], [3.102, 5.373, 4.67], [-6.223, 3.593, 5.277], [3.111, 3.58, 5.295], [-3.1, 3.59, 5.267], [-1.549, 6.276, 5.293], [-1.56, 0.892, 5.269], [0.01, 3.591, 5.294], [1.547, 6.27, 5.273], [-3.088, 3.593, 7.141], [-1.575, 0.89, 7.142], [1.534, 6.269, 7.149], [-6.236, 3.606, 7.16], [-1.549, 6.275, 7.182], [0.032, 3.592, 7.185], [3.116, 3.567, 7.188], [-4.664, 2.698, 7.69], [-1.532, 2.682, 7.737], [3.081, 5.374, 7.772], [6.18, 5.387, 7.778], [-3.082, 5.368, 7.81], [1.572, 2.687, 7.834], [-0.003, 5.386, 7.838], [-4.676, 2.75, 9.521], [-1.494, 2.703, 9.591], [3.037, 5.327, 9.639], [-0.096, 0.057, 9.647], [-3.056, 5.313, 9.709], [-0.001, 5.363, 9.746], [1.621, 2.672, 9.77], [-3.085, 3.492, 10.233], [-6.233, 3.522, 10.263], [0.028, 3.558, 10.316], [-1.675, 0.916, 10.334], [1.535, 6.383, 10.344], [3.203, 3.584, 10.345], [-1.548, 6.355, 10.437], [-3.104, 1.872, 11.671], [-0.039, 7.414, 11.805], [4.442, 4.155, 12.143], [-0.11, 3.212, 12.441], [-2.57, 3.882, 13.453], [1.916, 4.899, 13.478], [0.1, 0.413, 13.551], [-5.315, 4.786, 14.126], [-0.759, 5.734, 14.325], [-2.257, 1.249, 14.431], [-4.899, 2.172, 14.922], [4.438, 3.894, 15.013], [-0.134, 3.036, 15.131], [-2.804, 3.932, 15.974], [0.382, 0.346, 16.06], [1.875, 4.789, 15.964], [-2.244, 1.226, 16.979], [-0.711, 5.715, 16.922], [2.407, 2.134, 16.852], [4.473, 3.919, 17.729], [-0.184, 3.033, 17.762], [-4.829, 2.122, 17.702], [-2.784, 3.922, 18.62], [0.344, 0.33, 18.748], [1.892, 4.819, 18.729], [-2.245, 1.199, 19.621], [-0.671, 5.741, 19.599], [2.384, 2.131, 19.573], [4.493, 3.946, 20.427], [-0.162, 2.994, 20.437], [-4.87, 2.126, 20.422]]}, "structure_relaxed_in_r2scan": {"lattice_angstrom": [[6.212, 5.38, 0.0], [-7.765, 2.69, 0.0], [-1.247, 2.983, 35.547]], "species": ["Sc", "Sc", "Sc", "Rh", "Rh", "Rh", "Sc", "Sc", "Sc", "Rh", "Al", "Al", "Al", "Al", "Al", "Al", "Al", "N", "N", "N", "N", "N", "N", "N", "Al", "Al", "Al", "Al", "Al", "Al", "Al", "N", "N", "N", "N", "N", "N", "N", "Al", "Al", "Al", "Al", "Al", "Al", "Al", "N", "N", "N", "N", "N", "N", "N", "Al", "Al", "Al", "Al", "Al", "Al", "Al", "N", "N", "N", "N", "N", "N", "N", "Al", "Al", "Al", "Al", "Al", "Al", "Al", "N", "N", "N", "N", "N", "N", "N", "Al", "Al", "Al", "Al", "Al", "Al", "Al", "N", "N", "N", "N", "N", "N", "N", "Al", "Al", "Al", "Al", "Al", "Al", "Al", "N", "N", "N", "N", "N", "N", "N", "Al", "Al", "Al", "Al", "Al", "Al", "Al", "N", "N", "N", "N", "N", "N", "N", "Al", "Al", "Al", "Al", "Al", "Al", "Al", "N", "N", "N", "N", "N", "N", "N", "Sc", "Sc", "Sc", "Sc", "Rh", "Rh", "Rh", "Sc", "Sc", "Sc", "Rh", "Rh", "Rh", "Sc", "Sc", "Sc", "Rh", "Rh", "Rh", "Sc", "Sc", "Sc", "Rh", "Rh", "Rh", "Sc", "Sc", "Sc", "Rh", "Rh", "Rh"], "cartesian_positions_angstrom": [[-1.552, 0.922, -14.358], [-4.654, 4.49, -14.216], [0.019, 5.394, -13.988], [-2.507, 6.194, -13.093], [0.564, 2.808, -13.105], [-4.25, 1.804, -13.114], [2.789, 4.377, -12.608], [-2.25, 3.485, -12.593], [-6.724, 2.926, -12.586], [-1.557, 0.899, -11.915], [-4.575, 2.609, -10.492], [1.444, 2.665, -10.494], [-3.076, 5.49, -10.488], [0.001, 5.38, -10.308], [-1.484, 2.608, -10.064], [3.14, 5.478, -10.07], [6.106, 5.36, -10.07], [-3.07, 3.627, -9.812], [-6.194, 3.536, -9.818], [3.055, 3.595, -9.81], [-1.544, 6.249, -9.626], [1.526, 6.283, -9.627], [0.019, 3.607, -9.626], [-1.554, 0.895, -9.351], [-3.111, 3.613, -7.84], [-6.188, 3.578, -7.844], [3.085, 3.57, -7.841], [1.534, 6.285, -7.741], [-1.551, 6.255, -7.74], [0.017, 3.599, -7.74], [-1.553, 0.896, -7.538], [-4.643, 2.708, -7.208], [1.56, 2.666, -7.206], [-3.131, 5.386, -7.206], [-7.717, 2.677, -7.151], [-1.566, 2.737, -7.15], [3.071, 5.344, -7.149], [0.0, 5.38, -7.144], [-4.651, 2.7, -5.292], [-3.119, 5.381, -5.291], [-1.56, 2.718, -5.256], [-0.0, 5.38, -5.258], [0.028, -0.008, -5.257], [1.558, 2.677, -5.291], [3.084, 5.36, -5.256], [-6.199, 3.585, -4.676], [3.099, 3.576, -4.676], [-3.111, 3.597, -4.676], [-1.561, 6.269, -4.679], [-1.553, 0.896, -4.706], [0.01, 3.583, -4.679], [1.55, 6.287, -4.679], [-6.212, 3.586, -2.781], [3.106, 3.586, -2.781], [-3.106, 3.586, -2.781], [-1.553, 6.276, -2.781], [-1.553, 0.897, -2.781], [0.0, 3.586, -2.781], [1.553, 6.276, -2.781], [-4.659, 2.69, -2.193], [-3.106, 5.38, -2.193], [-1.553, 2.69, -2.193], [0.0, 5.38, -2.193], [0.0, 0.0, -2.193], [1.553, 2.69, -2.193], [3.106, 5.38, -2.193], [-4.659, 2.69, -0.294], [-3.106, 5.38, -0.294], [-1.553, 2.69, -0.294], [0.0, 5.38, -0.294], [0.0, 0.0, -0.294], [1.553, 2.69, -0.294], [3.106, 5.38, -0.294], [-6.212, 3.586, 0.294], [3.106, 3.586, 0.294], [-3.106, 3.586, 0.294], [-1.553, 6.276, 0.294], [-1.553, 0.897, 0.294], [0.0, 3.586, 0.294], [1.553, 6.276, 0.294], [-6.212, 3.586, 2.193], [3.106, 3.586, 2.193], [-3.106, 3.586, 2.193], [-1.553, 6.276, 2.193], [-1.553, 0.897, 2.193], [0.0, 3.586, 2.193], [1.553, 6.276, 2.193], [-4.659, 2.69, 2.781], [-3.106, 5.38, 2.781], [-1.553, 2.69, 2.781], [0.0, 5.38, 2.781], [0.0, 0.0, 2.781], [1.553, 2.69, 2.781], [3.106, 5.38, 2.781], [-4.661, 2.692, 4.689], [-3.101, 5.383, 4.682], [-1.547, 2.692, 4.686], [-0.003, 5.379, 4.678], [-0.002, -0.001, 4.682], [1.556, 2.693, 4.682], [3.101, 5.373, 4.682], [-6.221, 3.594, 5.266], [3.111, 3.58, 5.28], [-3.101, 3.592, 5.257], [-1.548, 6.276, 5.281], [-1.559, 0.893, 5.256], [0.011, 3.593, 5.277], [1.546, 6.27, 5.26], [-3.086, 3.596, 7.154], [-1.575, 0.892, 7.149], [1.535, 6.271, 7.155], [-6.238, 3.605, 7.169], [-1.547, 6.276, 7.189], [0.035, 3.595, 7.186], [3.115, 3.567, 7.194], [-4.665, 2.7, 7.666], [-1.526, 2.687, 7.706], [3.08, 5.374, 7.742], [6.18, 5.387, 7.752], [-3.083, 5.374, 7.78], [1.569, 2.687, 7.808], [0.001, 5.385, 7.812], [-4.675, 2.748, 9.516], [-1.496, 2.712, 9.578], [3.046, 5.33, 9.628], [-0.099, 0.051, 9.646], [-3.051, 5.328, 9.707], [-0.0, 5.369, 9.746], [1.619, 2.671, 9.774], [-3.088, 3.501, 10.177], [-6.232, 3.522, 10.223], [0.026, 3.562, 10.295], [-1.671, 0.932, 10.258], [1.542, 6.386, 10.302], [3.201, 3.586, 10.296], [-1.542, 6.353, 10.382], [-3.085, 1.861, 11.664], [-0.052, 7.431, 11.816], [4.35, 4.105, 12.217], [-0.104, 3.234, 12.454], [-2.595, 3.872, 13.45], [1.908, 4.915, 13.462], [0.062, 0.408, 13.543], [-5.352, 4.755, 14.152], [-0.789, 5.747, 14.338], [-2.285, 1.248, 14.426], [-4.94, 2.169, 14.911], [4.407, 3.892, 15.051], [-0.152, 3.043, 15.144], [-2.821, 3.926, 15.978], [0.342, 0.34, 16.082], [1.853, 4.778, 15.973], [-2.276, 1.214, 16.99], [-0.732, 5.703, 16.938], [2.384, 2.118, 16.861], [4.446, 3.908, 17.76], [-0.226, 3.028, 17.779], [-4.85, 2.111, 17.719], [-2.81, 3.91, 18.616], [0.316, 0.318, 18.76], [1.864, 4.805, 18.715], [-2.26, 1.185, 19.636], [-0.706, 5.729, 19.613], [2.345, 2.104, 19.576], [4.475, 3.93, 20.444], [-0.186, 2.972, 20.452], [-4.907, 2.115, 20.428]]}}], "notes_on_the_results": {"notes": ["the search could add or remove atoms at the chemical potentials given, as if from a reservoir, and the interface energy includes what that gained; had the two crystals been their only source, with pure elements left over, the same cells would give 2.50 J/m², or less if those elements reacted in turn"]}, "run_times": ["structure search with the learned potential PET-MAD, 3 runs (167 to 217 atoms): 934 to 1,394 s each on 16 vCPUs (AMD EPYC).", "r²SCAN relaxation in our DFT code, 3 runs (167 to 217 atoms): 173 to 298 s each on 16 vCPUs (AMD EPYC, Intel Xeon).", "r²SCAN single point in our DFT code (171 atoms): 1,447 s on 16 vCPUs (Intel Xeon).", "r²SCAN single point in our DFT code, 2 runs (167 to 217 atoms): 140 to 227 s each on 16 vCPUs (AMD EPYC, Intel Xeon)."]}